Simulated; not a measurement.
{"material": "Fm-3m HoAs(100) on P6₃/mmc Ta₂GaC(0001)", "family": "joints between two conductors", "design": {"substrate": "Ta2GaC", "film": "HoAs", "fit": 1}, "method": "One abrupt interface between two stoichiometric slabs in vacuum, at 0 K, with the film strained to the substrate. Indices are on the axes of each space group's standard setting. Each crystal was relaxed beforehand in r²SCAN+rVV10 in VASP. The learned potential PET-MAD ranked its faces and endings, and with D3 chose the arrangement, and but for magnetic metals and some other magnets set the film's thinning and inner displacements and each slab's far face, which DFT holds as they are. r²SCAN+rVV10 in our DFT code (PAW, 480 eV, dipole correction) relaxed up to 6 Å on each side of the interface, and the same atoms of each slab alone, for up to three pairs of endings. The values are those of the pair with the highest work of separation less the cost of its two cuts, which is the potential's less what the bare slabs gain in DFT.", "check_against_measurements": {"summary": "The works were compared with published values for 30 pairs. The 6 pairs of solid elements, whose values rest on estimated surface energies, were 0.27 J/m² off (root mean square), but the 24 of a metal on a carbide, nitride or boride, mostly measured as liquid drops and then raised by 28% (the median by which the solid metals' calculated surface energies exceed their liquids' measured surface tensions), were 1.3 J/m² too high on average, and their differences hardly beat predicting none (1.15 against 1.26 J/m²). The work functions of 41 faces, nearly all of elements, were 0.31 eV off, and 0.11 eV too low on average. Works between other compounds, and the distance, are unchecked. About a fifth of the library was added after this comparison: most of its magnets, ordered alloys and semimetals, every crystal of over 24 atoms, and those with Pr, Nd or a noble gas.", "properties": {"work of separation": {"bar": "missed, with an error in a change of 1.18 J/m², against a bar of 0.45 and 1.44 for predicting no change", "least_change_taken_as_resolved": "1.45 J/m²"}, "contact potential": {"bar": "missed, with an error in a change of 0.41 eV, against a bar of 0.30 and 0.82 for predicting no change", "least_change_taken_as_resolved": "0.45 eV"}}}, "known_limit": "Where our DFT code holds a lanthanide's 4f shell in the core, it uses pslibrary's PAW files with an added f projector. That projector was set by agreement with VASP, so a repeat in VASP isn't wholly independent.", "warnings": ["The 4f electrons of Ho are held in the core, as for a trivalent atom, by pslibrary's PAW files with an added f projector that was set by agreement with VASP.", "Nothing tests how far the two crystals would react in time, or whether this interface could be grown. Other faces, endings or oxygen contents can give very different values."], "caution": "Some of these results are doubtful; see the notes after them.", "substrate": {"formula": "Ta2GaC", "space_group": "P6_3/mmc", "lattice_lengths_A": [3.097, 3.097, 13.534], "face": "(0001)", "cells_in_the_ending": 1, "outer_planes_before_relaxing": "Ta, C at 1.2 Å, Ta at 2.5 Å", "on_the_relaxed_bare_face": "each element's outermost atom lies at a depth of 0.0 Å for Ta, 1.2 Å for C and 4.6 Å for Ga", "bare_work_function_eV": 5.07}, "film": {"formula": "HoAs", "space_group": "Fm-3m", "lattice_lengths_A": [5.763, 5.763, 5.763], "face": "(100)", "cells_in_the_ending": 1, "outer_planes_before_relaxing": "HoAs, HoAs at 2.9 Å", "on_the_relaxed_bare_face": "each element's outermost atom lies at a depth of 0.0 Å for As and 0.2 Å for Ho", "note": "The lattice lengths are the unstrained crystal's, and the bare levels the strained film's.", "bare_work_function_eV": 4.01}, "fit": "6 cells of HoAs(100) on 12 of Ta₂GaC(0001), with [01-3] along [11-20], in 99.6 Å² and 144 atoms; the film is strained by +3.5% and −3.4% in the plane and +0.3% along its normal", "values": {"work_of_separation_J_per_m2": 2.66, "shortest_distance_across_A": 2.64, "contact_potential_eV": -1.05}, "standard_errors": {"contact_potential_eV": 0.06}, "definitions": {"work_of_separation_J_per_m2": "The energy to part the interface into two relaxed slabs, with the film still strained.", "shortest_distance_across_A": "The shortest distance between an atom of the substrate and one of the film.", "contact_potential_eV": "The film's work function less the substrate's, on the bare faces that join.", "standard_errors": "Rough allowances for tied endings, a field in a slab, charge in r²SCAN's bands or a semimetal's gap on the k-mesh. They aren't statistical, and leave out the method's own error."}, "search": ["the learned potential PET-MAD, with D3's dispersion, relaxed 32 placings of 2 pairs of endings, and has a work of separation of 2.72 J/m² for this one", "Ta₂GaC ends, before relaxing and in one cell of its face, in Ta, C at 1.2 Å, Ta at 2.5 Å", "HoAs ends, before relaxing and in one cell of its face, in HoAs, HoAs at 2.9 Å", "the potential has no spin, and was given Y in place of Ho"], "other_endings": [], "bonding": "shortest distance across 2.64 Å (As–Ta, the film's atom first); contacts within 1.17 times their covalent radii and 0.7 Å of both atoms' shortest: As–Ta 13.0 per nm² at 2.64–2.98 Å, Ho–Ta 12.0 per nm² at 3.06–3.47 Å", "structure": {"cell_A": [[-9.29, 0.0, 0.0], [3.097, -10.727, 0.0], [0.0, 0.0, 35.84]], "symbols": "Ga Ta C Ta Ga Ta C Ta Ga Ta C Ta Ga Ta C Ta Ga Ta C Ta Ga Ta C Ta Ga Ta C Ta Ga Ta C Ta Ga Ta C Ta Ga Ta C Ta Ga Ta C Ta Ga Ta C Ta Ga Ta C Ta Ga Ta C Ta Ga Ta C Ta Ga Ta C Ta Ga Ta C Ta Ga Ta C Ta Ga Ta C Ta Ga Ta C Ta Ga Ta C Ta Ga Ta C Ta Ga Ta C Ta Ga Ta C Ta Ho As Ho As Ho As Ho As Ho As Ho As Ho As Ho As Ho As Ho As Ho As Ho As Ho As Ho As Ho As Ho As Ho As Ho As Ho As Ho As Ho As Ho As Ho As Ho As", "substrate_atoms": 96, "positions_from_the_learned_potential_A": [[-4.64, -6.26, 6.52], [-3.1, -7.15, 8.65], [-4.64, -8.04, 9.89], [-4.64, -6.25, 11.14], [-3.1, -7.15, 13.3], [-4.66, -6.22, 15.41], [-4.68, -8.02, 16.59], [-3.17, -7.18, 17.84], [-6.19, -3.58, 6.52], [-4.64, -4.46, 8.65], [-6.19, -5.36, 9.89], [-6.19, -3.57, 11.14], [-4.64, -4.47, 13.3], [-6.2, -3.55, 15.46], [-6.21, -5.34, 16.68], [-4.63, -4.44, 17.89], [-7.74, -0.89, 6.52], [-6.19, -1.78, 8.65], [-7.74, -2.68, 9.89], [-7.74, -0.89, 11.14], [-6.19, -1.79, 13.3], [-7.73, -0.92, 15.44], [-7.71, -2.69, 16.74], [-6.17, -1.73, 17.92], [-1.55, -6.26, 6.52], [0.0, -7.15, 8.65], [-1.55, -8.04, 9.89], [-1.55, -6.25, 11.14], [-0.0, -7.15, 13.3], [-1.54, -6.24, 15.45], [-1.57, -8.06, 16.69], [-0.02, -7.2, 17.91], [-3.09, -3.58, 6.52], [-1.55, -4.46, 8.65], [-3.09, -5.36, 9.89], [-3.1, -3.57, 11.14], [-1.55, -4.47, 13.3], [-3.08, -3.56, 15.44], [-3.1, -5.36, 16.68], [-1.55, -4.53, 17.95], [-4.64, -0.89, 6.52], [-3.1, -1.78, 8.65], [-4.64, -2.68, 9.89], [-4.64, -0.89, 11.14], [-3.1, -1.79, 13.3], [-4.63, -0.87, 15.47], [-4.62, -2.66, 16.7], [-3.01, -1.79, 17.92], [-3.09, -8.94, 6.52], [-1.55, -9.83, 8.65], [-3.09, -10.72, 9.89], [-3.1, -8.93, 11.14], [-1.55, -9.83, 13.3], [-3.08, -8.95, 15.43], [-3.08, -10.7, 16.68], [-1.57, -9.81, 18.12], [1.55, -6.26, 6.52], [-6.19, -7.15, 8.65], [1.55, -8.04, 9.89], [1.55, -6.25, 11.14], [-6.19, -7.15, 13.3], [1.53, -6.23, 15.45], [1.52, -8.04, 16.63], [-6.21, -7.15, 17.87], [0.0, -3.58, 6.52], [-7.74, -4.46, 8.65], [0.0, -5.36, 9.89], [0.0, -3.57, 11.14], [-7.74, -4.47, 13.3], [0.03, -3.58, 15.49], [0.02, -5.37, 16.74], [-7.72, -4.47, 18.07], [-1.55, -0.89, 6.52], [0.0, -1.78, 8.65], [-1.55, -2.68, 9.89], [-1.55, -0.89, 11.14], [-0.0, -1.79, 13.3], [-1.55, -0.92, 15.43], [-1.5, -2.71, 16.72], [0.05, -1.76, 17.96], [0.0, -8.94, 6.52], [1.55, -9.83, 8.65], [0.0, -10.72, 9.89], [0.0, -8.93, 11.14], [1.55, -9.83, 13.3], [-0.04, -8.96, 15.45], [-3.12, -0.0, 16.74], [1.56, -9.86, 17.82], [-6.19, -8.94, 6.52], [-4.64, -9.83, 8.65], [-6.19, -10.72, 9.89], [-6.19, -8.93, 11.14], [-4.64, -9.83, 13.3], [-6.22, -8.93, 15.39], [-9.27, -0.02, 16.65], [-4.65, -9.77, 17.81], [-1.1, -0.81, 29.17], [-4.45, -10.64, 29.32], [-4.45, -10.64, 26.37], [-1.1, -0.81, 26.34], [-1.14, -0.79, 23.47], [-4.5, -10.66, 23.47], [-7.51, -0.04, 20.65], [-1.39, -0.76, 20.01], [0.45, -6.17, 29.17], [-6.0, -5.28, 29.32], [-6.0, -5.28, 26.37], [0.45, -6.17, 26.34], [0.47, -6.15, 23.42], [-5.99, -5.3, 23.47], [-5.87, -5.4, 20.68], [0.56, -6.01, 20.27], [-3.17, -4.38, 29.17], [-0.33, -3.49, 29.32], [-0.32, -3.49, 26.37], [-3.16, -4.38, 26.34], [-3.17, -4.38, 23.43], [-0.35, -3.46, 23.49], [-0.45, -3.38, 20.71], [-3.17, -4.3, 20.19], [-6.78, -2.6, 29.17], [-3.94, -1.7, 29.32], [-3.94, -1.7, 26.37], [-6.78, -2.6, 26.34], [-6.8, -2.62, 23.42], [-3.96, -1.71, 23.51], [-4.21, -1.7, 20.72], [-6.94, -2.76, 20.3], [-1.62, -9.75, 29.17], [1.22, -8.85, 29.32], [1.23, -8.86, 26.37], [-1.62, -9.75, 26.34], [-1.62, -9.74, 23.47], [1.27, -8.83, 23.47], [1.17, -8.76, 20.65], [-1.61, -9.72, 20.72], [-5.23, -7.96, 29.17], [-2.39, -7.07, 29.32], [-2.39, -7.07, 26.37], [-5.23, -7.96, 26.34], [-5.18, -7.97, 23.46], [-2.37, -7.04, 23.49], [-2.15, -6.98, 20.68], [-4.88, -8.03, 20.01]], "relaxed_positions_A": [[-4.64, -6.26, 6.52], [-3.1, -7.15, 8.65], [-4.64, -8.04, 9.89], [-4.64, -6.25, 11.14], [-3.1, -7.15, 13.3], [-4.66, -6.21, 15.43], [-4.69, -8.01, 16.6], [-3.17, -7.18, 17.84], [-6.19, -3.58, 6.52], [-4.64, -4.46, 8.65], [-6.19, -5.36, 9.89], [-6.19, -3.57, 11.14], [-4.64, -4.47, 13.3], [-6.19, -3.56, 15.47], [-6.2, -5.34, 16.7], [-4.64, -4.44, 17.89], [-7.74, -0.89, 6.52], [-6.19, -1.78, 8.65], [-7.74, -2.68, 9.89], [-7.74, -0.89, 11.14], [-6.19, -1.79, 13.3], [-7.72, -0.91, 15.45], [-7.72, -2.69, 16.75], [-6.17, -1.75, 17.94], [-1.55, -6.26, 6.52], [0.0, -7.15, 8.65], [-1.55, -8.04, 9.89], [-1.55, -6.25, 11.14], [0.0, -7.15, 13.3], [-1.54, -6.24, 15.47], [-1.56, -8.05, 16.71], [-0.01, -7.19, 17.93], [-3.09, -3.58, 6.52], [-1.55, -4.46, 8.65], [-3.09, -5.36, 9.89], [-3.1, -3.57, 11.14], [-1.55, -4.47, 13.3], [-3.08, -3.56, 15.45], [-3.12, -5.36, 16.69], [-1.56, -4.52, 17.92], [-4.64, -0.89, 6.52], [-3.1, -1.78, 8.65], [-4.64, -2.68, 9.89], [-4.64, -0.89, 11.14], [-3.1, -1.79, 13.3], [-4.63, -0.87, 15.48], [-4.64, -2.67, 16.69], [-3.04, -1.79, 17.87], [-3.09, -8.94, 6.52], [-1.55, -9.83, 8.65], [-3.09, -10.72, 9.89], [-3.1, -8.93, 11.14], [-1.55, -9.83, 13.3], [-3.08, -8.94, 15.44], [-3.08, -10.71, 16.69], [-1.59, -9.81, 18.07], [1.55, -6.26, 6.52], [-6.19, -7.15, 8.65], [1.55, -8.04, 9.89], [1.55, -6.25, 11.14], [-6.19, -7.15, 13.3], [1.53, -6.23, 15.47], [1.53, -8.03, 16.65], [-6.21, -7.16, 17.87], [0.0, -3.58, 6.52], [-7.74, -4.46, 8.65], [0.0, -5.36, 9.89], [0.0, -3.57, 11.14], [-7.74, -4.47, 13.3], [0.04, -3.59, 15.5], [0.02, -5.36, 16.76], [-7.71, -4.48, 18.06], [-1.55, -0.89, 6.52], [0.0, -1.78, 8.65], [-1.55, -2.68, 9.89], [-1.55, -0.89, 11.14], [0.0, -1.79, 13.3], [-1.53, -0.91, 15.43], [-1.51, -2.7, 16.7], [0.02, -1.77, 17.9], [0.0, -8.94, 6.52], [1.55, -9.83, 8.65], [0.0, -10.72, 9.89], [0.0, -8.93, 11.14], [1.55, -9.83, 13.3], [-0.03, -8.94, 15.46], [-3.12, 0.01, 16.74], [1.57, -9.85, 17.81], [-6.19, -8.94, 6.52], [-4.64, -9.83, 8.65], [-6.19, -10.72, 9.89], [-6.19, -8.93, 11.14], [-4.64, -9.83, 13.3], [-6.21, -8.92, 15.41], [-9.27, -0.0, 16.64], [-4.65, -9.79, 17.81], [-1.08, -0.82, 29.14], [-4.43, -10.66, 29.29], [-4.43, -10.66, 26.34], [-1.08, -0.83, 26.31], [-1.11, -0.82, 23.53], [-4.48, -10.68, 23.46], [-7.42, -0.06, 20.67], [-1.38, -0.79, 19.97], [0.47, -6.19, 29.14], [-5.98, -5.29, 29.29], [-5.98, -5.3, 26.34], [0.47, -6.19, 26.31], [0.5, -6.16, 23.45], [-5.95, -5.32, 23.48], [-5.86, -5.44, 20.7], [0.6, -6.05, 20.36], [-3.14, -4.4, 29.14], [-0.3, -3.51, 29.29], [-0.3, -3.51, 26.34], [-3.14, -4.4, 26.31], [-3.15, -4.4, 23.45], [-0.33, -3.49, 23.47], [-0.4, -3.4, 20.7], [-3.13, -4.35, 20.24], [-6.76, -2.61, 29.14], [-3.92, -1.72, 29.29], [-3.91, -1.72, 26.34], [-6.76, -2.61, 26.31], [-6.78, -2.65, 23.45], [-3.94, -1.73, 23.5], [-4.18, -1.72, 20.73], [-6.87, -2.79, 20.37], [-1.6, -9.76, 29.14], [1.24, -8.87, 29.29], [1.25, -8.87, 26.34], [-1.59, -9.76, 26.31], [-1.6, -9.76, 23.47], [1.29, -8.85, 23.46], [1.11, -8.8, 20.67], [-1.61, -9.74, 20.71], [-5.21, -7.98, 29.14], [-2.37, -7.08, 29.29], [-2.37, -7.08, 26.34], [-5.21, -7.98, 26.31], [-5.17, -7.99, 23.5], [-2.34, -7.06, 23.5], [-2.12, -7.0, 20.71], [-4.87, -8.06, 20.0]], "largest_force_eV_per_A": 0.015}, "notes_on_the_results": {"warnings": ["HoAs has few states at its Fermi level, which its faces, strain or doping can therefore move, and it's calculated without spin–orbit coupling. On this k-mesh its slab shows a gap of 0.12 eV, within which that level is unsure, and the standard errors allow half of it."]}, "run_times": ["structure search with the learned potential PET-MAD and D3 (144 atoms): 155 s on 16 vCPUs (AMD EPYC).", "r²SCAN+rVV10 relaxation of a slab in our DFT code, 3 runs (48 to 144 atoms): 33 to 555 s each on 16 vCPUs (AMD EPYC, Intel Xeon).", "r²SCAN+rVV10 single point of a slab in our DFT code, 2 runs (96 to 144 atoms): 209 to 531 s each on 60 vCPUs (Intel Xeon).", "r²SCAN+rVV10 single point of a slab in our DFT code (48 atoms): 62 s on 16 vCPUs (AMD EPYC)."]}